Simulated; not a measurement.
{"formula": "NiPdSb6", "space_group": "C2/m", "property": "electric field gradients and quadrupole couplings", "method": {"name": "r²SCAN+rVV10", "program": "our DFT code", "known_error": "In our tests on 74 crystals, 83 quadrupole couplings of various elements lay typically 10% from the measured ones, and within 25% four times in five, though small ones can be far off."}, "notes": ["The gradients are for atoms at rest. Vzz is the tensor's principal value of largest size. A coupling is the size of eQVzz/h, for the isotope's tabulated quadrupole moment Q (Stone, IAEA, INDC(NDS)-0833, 2021). A site's number counts its element's sites in the structure's order.", "Spin–orbit coupling is left out, which can move the gradients at and beside Sb. In our tests it moved some heavy elements' by next to nothing, and Bi's in Bi₂Se₃ by over half.", "The gradient at Pd is what is left of large parts that cancel. In our repeats of gradients over 0.3 × 10²¹ V/m² that passed our other checks, our DFT code's and VASP's sizes differed by over a quarter at 3 of 36 sites of Pd and 12 of 55 of Pt.", "The gradient at Ni is less sure than the known error says. In our repeats of gradients over 0.3 × 10²¹ V/m² that passed our other checks, our DFT code's and VASP's sizes differed by over a quarter at 17 of 48 sites of Ni and 12 of 44 of Ir, against 4% of all others."], "caution": "Some of these results are doubtful; see the notes after them.", "structure": {"cell": {"a": 13.135, "b": 9.296, "c": 9.305, "beta": 134.85}, "sites": [["Ni", "4e", 0.25, 0.25, 0], ["Pd", "4f", 0.25, 0.25, 0.5], ["Sb", "4i", 0.1518, 0, 0.3044], ["Sb", "4i", 0.1601, 0, 0.9954], ["Sb", "8j", 0.0079, 0.3411, 0.6643], ["Sb", "8j", 0.1586, 0.3437, 0.1513]], "relaxed_in": "r²SCAN+rVV10", "starting_structure": "a calculated one from the Alexandria database"}, "values": {"sites": {"Ni": {"Vzz_1e21_V_per_m2": -1.35, "asymmetry": 0.46, "isotope": "61Ni", "quadrupole_coupling_size_MHz": 5.28, "highest_NQR_line_MHz": 2.73}, "Pd": {"Vzz_1e21_V_per_m2": -1.2, "asymmetry": 0.52, "isotope": "105Pd", "quadrupole_coupling_size_MHz": 19.2, "highest_NQR_line_MHz": 5.5}, "Sb1": {"Vzz_1e21_V_per_m2": 9.29, "asymmetry": 0.64, "Vzz_axis": "along a", "isotope": "121Sb", "quadrupole_coupling_size_MHz": 122, "highest_NQR_line_MHz": 34.3}, "Sb2": {"Vzz_1e21_V_per_m2": -10.1, "asymmetry": 0.56, "Vzz_axis": "along b", "isotope": "121Sb", "quadrupole_coupling_size_MHz": 133, "highest_NQR_line_MHz": 37.8}, "Sb3": {"Vzz_1e21_V_per_m2": -8.83, "asymmetry": 0.94, "Vzz_axis": "at 23° to its shortest bond (to Ni)", "isotope": "121Sb", "quadrupole_coupling_size_MHz": 116, "highest_NQR_line_MHz": 30.9}, "Sb4": {"Vzz_1e21_V_per_m2": -8.99, "asymmetry": 0.94, "Vzz_axis": "at 21° to its shortest bond (to Ni)", "isotope": "121Sb", "quadrupole_coupling_size_MHz": 118, "highest_NQR_line_MHz": 31.6}}}, "ground_state": {"method": "r²SCAN+rVV10", "program": "our DFT code", "energy_above_hull_meV_per_atom": 30, "magnetic_order": "none"}, "notes_on_the_results": {"notes": ["By Löwdin's projections, Sb1's p orbital along the axis of Vzz holds 1.01 electrons, and the two across it 1.12 each on average; Sb2's p orbital along the axis of Vzz holds 1.19 electrons, and the two across it 1.05 each on average; Sb4's p orbital along the axis of Vzz holds 1.17 electrons, and the two across it 1.05 each on average. These counts move charge from anions to cations, so they compare only between sites with like neighbours, and to about 0.03 electron. In our tests an imbalance of under 0.2 electron followed the gradient poorly.", "At Ni and Pd, a coarser mesh of k-points may change the gradient by up to a quarter, or by 0.04 × 10²¹ V/m² where it is small.", "Where the asymmetry is near 1, Vzz's sign and axis say little."]}, "run_times": {"this_property": ["Our DFT code, r²SCAN+rVV10 single point with electric field gradients, 2 runs (16 atoms): 13 s (6×6×6 k-mesh) and 77 s (500 k-points) on 16 vCPUs.", "Our DFT code, r²SCAN+rVV10 single point (16 atoms, 6×6×6 k-mesh): 67 s on 16 vCPUs (Intel Xeon).", "Together these used 42 vCPU-minutes."]}}